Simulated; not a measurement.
{"formula": "Ge2O3(SO4)", "space_group": "Pmn2_1", "property": "electric field gradients and quadrupole couplings", "method": {"name": "r²SCAN+rVV10", "program": "dft", "known_error": "In our tests on 74 crystals, 83 quadrupole couplings of various elements lay typically 10% from the measured ones, and within 25% four times in five, though small ones can be far off."}, "notes": ["The gradients are for atoms at rest. Vzz is the tensor's principal value of largest size. A coupling is the size of eQVzz/h, for the isotope's tabulated quadrupole moment Q (Stone, IAEA, INDC(NDS)-0833, 2021). A site's number counts its element's sites in the structure's order.", "The remaining notes are on the crystal's structure and ground state.", "The gap in r²SCAN+rVV10 is typically 20 to 30% too narrow, by our tests."], "caution": "Some of these results are doubtful; see the notes after them.", "values": {"sites": {"Ge": {"Vzz_1e21_V_per_m2": 8.18, "asymmetry": 0.36, "isotope": "73Ge", "quadrupole_coupling_size_MHz": 38.8, "highest_NQR_line_MHz": 6.4}, "S": {"Vzz_1e21_V_per_m2": -7.97, "asymmetry": 0.55, "isotope": "33S", "quadrupole_coupling_size_MHz": 13.4, "highest_NQR_line_MHz": 7.01}, "O1": {"Vzz_1e21_V_per_m2": 12.0, "asymmetry": 0.1, "Vzz_axis": "towards a neighbouring S", "isotope": "17O", "quadrupole_coupling_size_MHz": 7.41, "highest_NQR_line_MHz": 2.22}, "O2": {"Vzz_1e21_V_per_m2": 11.9, "asymmetry": 0.16, "Vzz_axis": "towards a neighbouring S", "isotope": "17O", "quadrupole_coupling_size_MHz": 7.34, "highest_NQR_line_MHz": 2.19}, "O3": {"Vzz_1e21_V_per_m2": 13.0, "asymmetry": 0.84, "Vzz_axis": "along a", "isotope": "17O", "quadrupole_coupling_size_MHz": 8.07, "highest_NQR_line_MHz": 2.19}, "O4": {"Vzz_1e21_V_per_m2": 14.7, "asymmetry": 0.67, "Vzz_axis": "at 20° to its shortest bond (to S)", "isotope": "17O", "quadrupole_coupling_size_MHz": 9.11, "highest_NQR_line_MHz": 2.55}, "O5": {"Vzz_1e21_V_per_m2": 13.9, "asymmetry": 0.6, "Vzz_axis": "at 21° to its shortest bond (to Ge)", "isotope": "17O", "quadrupole_coupling_size_MHz": 8.59, "highest_NQR_line_MHz": 2.43}}}, "structure": {"cell": {"a": 9.818, "b": 5.628, "c": 5.082}, "sites": [["Ge", "4b", 0.1564, 0.0608, 0], ["S", "2a", 0, 0.3915, 0.3102], ["O", "2a", 0, 0.193, 0.4874], ["O", "2a", 0, 0.6265, 0.4088], ["O", "2a", 0, 0.9258, 0.9419], ["O", "4b", 0.1246, 0.36, 0.1179], ["O", "4b", 0.2436, 0.8901, 0.2272]], "relaxed_in": "r²SCAN+rVV10", "starting_structure": "a calculated one from the Open Quantum Materials Database"}, "ground_state": {"method": "r²SCAN+rVV10", "program": "dft", "energy_above_hull_meV_per_atom": 106, "magnetic_order": "none"}, "notes_on_the_results": {"notes": ["By Löwdin's projections, O3's p orbital along the axis of Vzz holds 1.48 electrons, and the two across it 1.78 each on average; O4's p orbital along the axis of Vzz holds 1.41 electrons, and the two across it 1.78 each on average; O5's p orbital along the axis of Vzz holds 1.48 electrons, and the two across it 1.80 each on average. These counts move charge from anions to cations, so they compare only between sites with like neighbours, and to about 0.03 electron. In our tests such counts followed large changes of a gradient, but not always those of about 10%.", "Where the asymmetry is near 1, Vzz's sign and axis say little.", "The remaining notes are on the crystal's structure and ground state.", "The crystal's relaxation moved far from the starting structure."]}, "run_times": {"this_property": ["r²SCAN+rVV10 single point with electric field gradients (20 atoms, 144 k-points): 18 s on 16 vCPUs (AMD EPYC).", "r²SCAN+rVV10 single point (20 atoms, 144 k-points): 15 s on 16 vCPUs (AMD EPYC).", "Together these used 8.8 vCPU-minutes."]}}